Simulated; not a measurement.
{"formula": "Cs2LiBiF6", "space_group": "Fm-3m", "property": "Bader charges", "method": {"name": "r²SCAN, with Bader's analysis of the density", "program": "our DFT code", "known_error": "In our tests on over 100 crystals, our DFT code's and VASP's mean charges of an element differed by 0.01 e in the median, and by about 0.3 e at most, in perchlorates, where our DFT code's match a calculation with all the electrons."}, "notes": ["A Bader charge is not an oxidation state: in a salt it's usually smaller, and in an alloy it also counts how the atoms share the space.", "Our own script averages the atoms' charges, and gives any maximum of the density on a bond between two like atoms of a non-metal or metalloid to those atoms.", "The values leave out spin–orbit coupling.", "The remaining notes are on the crystal's structure and ground state.", "Without spin–orbit coupling, the gap in r²SCAN of a compound of Pb, Bi or Po can be far wider than the real one, as it is in PbTe and Bi₂Te₃.", "With spin–orbit coupling a gap in r²SCAN is usually too narrow, so it needn't be nearer the real one than the gap without."], "values": {"mean_charges_e": {"Cs": 0.91, "Li": 0.93, "Bi": 2.18, "F": -0.82}, "mean_basin_volumes_Å3": {"Cs": 31.2, "Li": 3.5, "Bi": 16.7, "F": 15.6}}, "structure": {"cell": {"a": 8.901}, "sites": [["Cs", "8c", 0.25, 0.25, 0.25], ["Li", "4a", 0, 0, 0], ["Bi", "4b", 0.5, 0.5, 0.5], ["F", "24e", 0.244, 0, 0]], "relaxed_in": "r²SCAN", "starting_structure": "a calculated one from the Materials Project"}, "ground_state": {"method": "r²SCAN", "program": "our DFT code", "energy_above_hull_meV_per_atom": 32, "magnetic_order": "none"}, "run_times": {"this_property": ["Our DFT code, r²SCAN single point with Bader charges (10 atoms, 6×6×6 k-mesh): 10 s on 4 vCPUs (Intel Xeon)."]}}